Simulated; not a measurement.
{"formula": "MnAl6", "space_group": "Cmcm", "property": "relaxed structure and formation energy", "method": {"name": "r²SCAN", "program": "dft", "known_error": "On magnetic metals in our tests, it missed measured formation enthalpies by 0.08 eV per atom and volumes by 2% on average."}, "notes": ["A learned potential took the relaxation's first steps, and DFT finished it. No distortion of lower symmetry was looked for, except any that an order of spins or orbitals brings, so the crystal may be unstable against one.", "The hull is built from a list of measured and predicted phases of these elements, in the same method. Most of those were relaxed by a learned potential and then loosely by DFT, which in a few left the potential's cell as it was.", "In our tests the cohesive energies of 22 transition metals missed by 0.4 eV per atom on average, and a compound carries its elements' errors in proportion.", "The states at the Fermi level are averaged over about 0.1 eV.", "A label such as Al1 counts that element's sites, in the structure's order.", "The formation energy is relative to antiferromagnetic δ-Mn (lower in r²SCAN than its usual form) and fcc Al.", "Our list of phases has no other structure of this formula, so none was compared.", "r²SCAN can give a metal moments that are too large, or that the real one lacks, and can choose the wrong order."], "structure": {"cell": {"a": 7.502, "b": 6.427, "c": 8.815}, "sites": [["Mn", "4c", 0, 0.0382, 0.25], ["Al", "8e", 0.1748, 0, 0], ["Al", "8f", 0, 0.3581, 0.1001], ["Al", "8g", 0.1835, 0.7111, 0.25]], "relaxed_in": "r²SCAN", "before_relaxation": {"source": "a calculated one from the Materials Project", "space_group": "Cmcm", "cell": {"a": 7.463, "b": 6.384, "c": 8.757}, "sites": [["Mn", "4c", 0, 0.0415, 0.25], ["Al", "8e", 0.1732, 0, 0], ["Al", "8f", 0, 0.3582, 0.1004], ["Al", "8g", 0.1835, 0.7128, 0.25]]}}, "values": {"formation_energy_eV_per_atom": -0.116, "energy_above_hull_meV_per_atom": 16, "cohesive_energy_eV_per_atom": 3.66, "band_gap_eV": 0.0, "states_at_fermi_level_per_eV_per_atom": 0.3, "unenhanced_sommerfeld_coefficient_mJ_per_K2_per_mol_of_atoms": 0.7, "density_g_per_cm3": 3.39, "volume_Å3_per_atom": 15.18, "magnetic_order": "antiferromagnetic", "kind_of_order_is_decided_in_this_method": true, "net_moment_μB_per_formula_unit": 0.0, "dimensions_of_bonding": 3, "is_polar": false, "nearest_neighbours_Å": {"Mn–Al": 2.44}, "neighbours": {"Mn": "10 Al at 2.44 to 2.62 Å", "Al1": "2 Mn at 2.58 Å and 9 Al at 2.62 to 2.88 Å", "Al2": "1 Mn at 2.44 Å and 10 Al at 2.54 to 2.96 Å", "Al3": "2 Mn at 2.51 and 2.62 Å and 9 Al at 2.75 to 2.96 Å"}, "lowest_mixture_of_other_formulas": [{"formula": "Mn3Al10", "space_group": "P6_3/mmc", "share_of_atoms": 0.619, "formation_energy_eV_per_atom": -0.214, "structure_is_from": "the Materials Project"}, {"formula": "Al", "share_of_atoms": 0.381}], "energy_above_that_mixture_meV_per_atom": 16}, "measured": ["Measured: band gap 0 eV (metallic, no gap).", "Measured: density 3.31 g/cm³ (X-ray density, X-ray diffraction).", "Measured: density 3.307 g/cm³ (X-ray).", "Measured: formation enthalpy -86.65 kJ/mol.", "Measured: formation enthalpy -21.6 kcal/mol, or -0.134 eV/atom (298 K)."], "notes_on_the_results": {"notes": ["The relaxed crystal is itself among the listed phases, one from the Materials Project, and the Materials Project or the COD lists a sample in its space group.", "Its electrons could fill whole bands, but these overlap the next by at least 1.01 eV."]}, "run_times": {"relaxation_and_ground_state": ["r²SCAN single point, 3 runs (14 atoms): from 10 s (216 k-points, light settings) to 40 s (48 k-points, spin-polarised) on 4 vCPUs, summing to 77 s.", "r²SCAN single point, 8 runs: from 7 s (14 atoms, 192 k-points, spin-polarised, light settings) to 27 s (28 atoms, 96 k-points, spin-polarised, light settings) on 16 vCPUs, summing to 2.2 min.", "r²SCAN relaxation, 4 runs (14 atoms): from 10 s (192 k-points, 5 steps) to 58 s (180 k-points, spin-polarised, 6 steps) on 16 vCPUs (AMD EPYC), summing to 2.1 min.", "r²SCAN single point with band energies (14 atoms, 500 k-points, bands at 202 k-points, spin-polarised): 36 s on 16 vCPUs (AMD EPYC).", "Together these used 85 vCPU-minutes."]}}